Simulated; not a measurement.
{"material": "amorphous SiO₂/largely crystalline HfO₂ with an oxide layer of 50% La and 50% Y", "family": "dipole layers between amorphous silica and largely crystalline hafnia", "design": {"dopant": "Y", "codopant": "La", "share": 50}, "added_cations_1e14_per_cm2": {"La": 3.63, "Y": 3.63}, "method": "Learned potentials made this structure. NEP89 quenched the two films, and PET-MAD relaxed them, and then, with every mass set to 25 u, melted the middle of the stack at 5000 K, held it at 3200 K for 4.5 ps, cooled it to 1400 K in 9 ps and then to 100 K, and relaxed it. r²SCAN at 500 eV (PAW, Γ point, dipole correction) then relaxed it for up to 12 steps, towards 0.12 eV/Å. Atoms tagged 0 stayed where the potentials put them, and those tagged 2 moved as one body. The undoped stacks' and crystalline oxides' values were calculated beforehand in the DFT code, with the same PAW files. A threshold shift is the vacuum step of a blank, which is the same stack with a layer of HfO₂, less this stack's.", "check_against_measurements": "This method missed its check: for six elements, differences between mean shifts were 0.32 V off, where 0.25 was allowed and predicting no change gives 0.44. That supports a large change's direction, and not its size. The other quantities are unchecked. Measured with Y alone, in other stacks: −0.14 V for 0.1 nm of its oxide, and −0.22 V for 0.7 nm (Zheng et al., IEEE Transactions on Electron Devices, 2022).", "limits": "There is no silicon channel, gate metal or fixed charge, and the layer was put at the interface by hand. The potentials have no explicit long-range electrostatics. PET-MAD's energies favour large dipoles more than r²SCAN's do, so it probably exaggerates differences between layers. The slab's free faces can set its gap. The melt's height is fixed by an assumed volume for each oxide, which the added thickness mostly repeats.", "note": "This is one small glass. Its step scatters from glass to glass by 0.6 to 1.2 V, depending on the layer, so only the mean of many is a prediction. A state's shares are as the DFT code divides it among the atoms, and another division would give other shares.", "zero_of_the_shifts": "The blank only adds HfO₂ to HfO₂, which should shift nothing, yet its vacuum step lies 0.26 ± 0.05 V from that of the stack with no layer, for an unknown cause. So the zero of these shifts is unsure by about that much, and those from the blank were mostly more negative than the measured ones.", "threshold_shift_of_all_cells_V": {"mean": -0.47, "standard_error": 0.073, "cells": 127, "mean_from_the_stack_with_no_layer": -0.209}, "r2SCAN": {"vacuum_step_hafnia_less_silica_eV": -2.581, "slab_gap_eV": 3.548, "highest_filled_state_shares": {"Si": 0.03, "O": 0.95, "Hf": 0.0, "Y": 0.01, "La": 0.01}, "lowest_empty_state_shares": {"Si": 0.0, "O": 0.38, "Hf": 0.61, "Y": 0.0, "La": 0.0}, "threshold_shift_V": 0.887, "largest_force_left_eV_per_angstrom": 0.105, "dopants": {"La": {"effective_coordination_number": 5.83, "oxygen_bond_angstrom": 2.456, "share_of_its_oxygens_on_Si": 0.62, "share_of_its_oxygens_on_Hf": 0.38}, "Y": {"effective_coordination_number": 5.58, "oxygen_bond_angstrom": 2.273, "share_of_its_oxygens_on_Si": 0.75, "share_of_its_oxygens_on_Hf": 0.4}}, "Si_O_Si_bridges": 38, "oxygens_on_one_Si": 21, "O_O_bonds": 0}, "structure_from_the_learned_potentials": {"cell_angstrom": [10.5, 10.5, 29.0], "elements": "Si O O O O O Si O O O O O Si Si O Si O O O Si O O O Si O Si Si Si O O Si Si O Si Si Si O O O Si Si O Si O O Si O O O O O Si O Si O O O O Si O Si O Si O O O O O O O O O O O O O O O Hf Hf O O O O O Hf Hf Hf Hf O O O O O O O Hf O Hf Hf O Hf O Hf Hf O O O O O Hf O O O O O O Hf O O O Hf O O Hf Hf O Hf O O Hf O Hf Hf O Hf O O O O O O Hf Hf Y O Y O Y O O La O O O La Y O O O O La O La", "tags": "11011111001111111000010010000111011000100000100000101010101000101110011111122212122121211121221121222221222111211212211212111112221221221112221111111111111111111111", "positions_angstrom": [[10.105, 1.684, 11.811], [10.325, 5.032, 14.31], [5.498, 1.942, 7.793], [4.044, 6.787, 12.877], [0.902, 0.905, 12.311], [3.391, 8.324, 9.746], [3.332, 6.647, 9.52], [9.606, 2.602, 14.735], [8.62, 5.064, 6.694], [3.021, 6.167, 8.0], [3.84, 4.119, 12.504], [8.756, 1.013, 12.427], [4.979, 8.231, 10.274], [4.926, 6.686, 16.697], [1.834, 5.733, 13.217], [0.228, 7.746, 10.716], [7.757, 5.574, 16.171], [2.45, 4.68, 5.791], [6.457, 4.384, 8.022], [3.416, 8.642, 6.254], [3.221, 0.674, 7.433], [8.103, 6.03, 9.339], [1.993, 8.897, 7.05], [6.089, 3.212, 6.971], [0.934, 7.592, 9.202], [8.752, 9.887, 7.316], [2.376, 6.126, 6.485], [6.188, 8.374, 7.805], [5.011, 3.895, 5.968], [3.751, 1.452, 9.86], [3.159, 5.575, 12.26], [3.546, 3.004, 13.669], [9.232, 0.253, 6.016], [8.455, 6.906, 10.688], [9.407, 3.806, 13.644], [0.744, 7.982, 7.577], [3.233, 3.182, 7.786], [9.786, 8.64, 7.488], [9.217, 8.359, 10.345], [7.53, 5.58, 7.809], [8.826, 3.444, 6.595], [0.48, 1.343, 7.634], [0.002, 1.269, 6.074], [3.533, 9.895, 5.224], [2.633, 5.795, 10.722], [3.462, 3.5, 6.187], [7.404, 2.807, 6.123], [4.726, 8.61, 7.188], [8.807, 0.345, 8.635], [3.287, 2.171, 5.28], [1.21, 8.374, 11.833], [3.953, 1.818, 8.335], [2.134, 3.497, 14.357], [2.821, 0.724, 5.827], [4.938, 6.589, 9.991], [9.991, 2.781, 5.667], [9.934, 6.377, 11.358], [9.069, 2.975, 8.137], [1.467, 4.966, 14.736], [6.768, 6.92, 7.387], [9.789, 1.638, 8.694], [0.836, 6.633, 6.647], [0.537, 9.42, 16.113], [7.237, 9.408, 7.142], [3.444, 1.461, 13.264], [10.26, 1.818, 10.194], [10.026, 3.285, 12.27], [3.229, 7.18, 5.573], [1.272, 0.677, 5.313], [7.443, 7.072, 11.974], [7.916, 4.4, 13.713], [6.199, 8.734, 9.359], [9.369, 2.821, 17.764], [9.275, 5.052, 19.814], [8.598, 0.014, 18.071], [10.07, 5.148, 23.727], [2.013, 5.154, 23.766], [7.581, 3.406, 21.958], [2.547, 1.925, 18.595], [0.865, 10.399, 23.347], [10.49, 8.336, 15.021], [10.107, 3.398, 21.769], [2.014, 8.648, 23.766], [10.376, 0.364, 15.726], [4.814, 5.16, 23.708], [9.961, 10.277, 19.586], [3.445, 8.653, 22.231], [10.18, 3.152, 19.654], [2.508, 5.137, 17.587], [6.099, 8.721, 19.452], [4.816, 1.659, 23.709], [8.911, 8.634, 20.176], [10.107, 6.9, 21.77], [4.856, 6.905, 21.749], [1.415, 3.732, 18.802], [5.883, 0.155, 17.578], [8.698, 5.156, 22.254], [1.359, 6.592, 18.516], [8.697, 1.656, 22.254], [0.865, 6.901, 23.348], [7.583, 6.908, 21.958], [6.106, 10.408, 23.341], [4.814, 8.657, 23.705], [2.264, 8.587, 18.442], [0.866, 3.4, 23.348], [2.327, 10.4, 21.948], [4.854, 3.403, 21.753], [3.746, 7.09, 17.83], [8.88, 7.043, 18.145], [3.794, 5.242, 20.011], [6.107, 3.407, 23.341], [5.31, 7.853, 15.7], [6.401, 5.264, 19.844], [7.254, 5.158, 23.771], [3.751, 1.721, 20.166], [2.329, 3.403, 21.951], [10.07, 8.656, 23.726], [0.255, 2.417, 16.328], [7.264, 1.726, 15.874], [2.016, 1.649, 23.766], [8.887, 1.629, 20.131], [6.107, 6.908, 23.338], [6.135, 6.681, 17.854], [3.628, 8.523, 20.066], [5.045, 6.938, 19.699], [7.75, 5.367, 18.181], [2.076, 1.637, 16.647], [3.446, 1.652, 22.234], [7.257, 1.659, 23.776], [7.579, 10.409, 21.959], [5.199, 3.577, 19.62], [7.254, 8.659, 23.772], [3.445, 5.155, 22.234], [5.019, 10.42, 19.525], [2.326, 6.903, 21.946], [8.697, 8.658, 22.252], [7.557, 8.958, 14.579], [0.82, 1.331, 19.422], [3.311, 10.417, 18.318], [4.854, 10.406, 21.753], [10.074, 1.65, 23.722], [10.105, 10.396, 21.767], [10.194, 7.087, 19.642], [7.385, 1.604, 17.923], [8.521, 0.504, 14.426], [2.168, 9.193, 16.105], [5.618, 8.219, 13.403], [3.778, 9.386, 13.912], [6.497, 3.839, 15.489], [6.67, 3.592, 17.874], [0.959, 8.756, 19.964], [7.329, 8.73, 17.25], [3.839, 3.455, 18.101], [4.698, 2.877, 14.809], [4.577, 5.201, 16.293], [3.933, 0.462, 15.515], [2.179, 7.903, 13.999], [5.053, 9.141, 11.571], [6.161, 1.693, 19.596], [1.06, 4.284, 16.354], [0.32, 9.234, 17.727], [2.841, 0.099, 11.454], [2.174, 6.193, 15.618], [8.748, 6.84, 14.052]]}, "structure_after_r2SCAN": {"cell_angstrom": [10.5, 10.5, 29.0], "elements": "Si O O O O O Si O O O O O Si Si O Si O O O Si O O O Si O Si Si Si O O Si Si O Si Si Si O O O Si Si O Si O O Si O O O O O Si O Si O O O O Si O Si O Si O O O O O O O O O O O O O O O Hf Hf O O O O O Hf Hf Hf Hf O O O O O O O Hf O Hf Hf O Hf O Hf Hf O O O O O Hf O O O O O O Hf O O O Hf O O Hf Hf O Hf O O Hf O Hf Hf O Hf O O O O O O Hf Hf Y O Y O Y O O La O O O La Y O O O O La O La", "tags": "11011111001111111000010010000111011000100000100000101010101000101110011111122212122121211121221121222221222111211212211212111112221221221112221111111111111111111111", "positions_angstrom": [[10.062, 1.536, 11.71], [10.264, 4.812, 14.174], [5.498, 1.942, 7.793], [4.038, 6.538, 12.799], [0.728, 0.655, 12.351], [3.37, 8.253, 9.732], [3.366, 6.575, 9.507], [9.518, 2.37, 14.5], [8.62, 5.064, 6.694], [3.021, 6.167, 8.0], [3.811, 3.879, 12.403], [8.613, 0.96, 12.159], [4.967, 8.205, 10.228], [4.892, 6.44, 16.436], [1.797, 5.489, 13.07], [0.189, 7.646, 10.684], [7.659, 5.351, 15.884], [2.45, 4.68, 5.791], [6.457, 4.384, 8.022], [3.416, 8.642, 6.254], [3.221, 0.674, 7.433], [8.11, 5.989, 9.319], [1.993, 8.897, 7.05], [6.089, 3.212, 6.971], [0.9, 7.556, 9.188], [8.752, 9.887, 7.316], [2.376, 6.126, 6.485], [6.188, 8.374, 7.805], [5.011, 3.895, 5.968], [3.721, 1.423, 9.853], [3.152, 5.343, 12.161], [3.449, 2.742, 13.525], [9.232, 0.253, 6.016], [8.423, 6.845, 10.661], [9.355, 3.614, 13.453], [0.744, 7.982, 7.577], [3.233, 3.182, 7.786], [9.786, 8.64, 7.488], [9.186, 8.303, 10.37], [7.53, 5.58, 7.809], [8.826, 3.444, 6.595], [0.48, 1.343, 7.634], [0.002, 1.269, 6.074], [3.533, 9.895, 5.224], [2.673, 5.631, 10.627], [3.462, 3.5, 6.187], [7.404, 2.807, 6.123], [4.726, 8.61, 7.188], [8.807, 0.345, 8.635], [3.287, 2.171, 5.28], [1.204, 8.228, 11.788], [3.953, 1.818, 8.335], [2.012, 3.231, 14.165], [2.821, 0.724, 5.827], [4.97, 6.564, 9.963], [9.991, 2.781, 5.667], [9.888, 6.283, 11.319], [9.069, 2.975, 8.137], [1.405, 4.725, 14.572], [6.768, 6.92, 7.387], [9.789, 1.638, 8.694], [0.836, 6.633, 6.647], [0.442, 9.158, 15.892], [7.237, 9.408, 7.142], [3.345, 1.217, 13.084], [10.434, 1.686, 10.134], [10.052, 3.15, 12.105], [3.229, 7.18, 5.573], [1.272, 0.677, 5.313], [7.376, 6.962, 11.91], [7.861, 4.186, 13.468], [6.194, 8.741, 9.355], [9.31, 2.6, 17.462], [9.212, 4.794, 19.538], [8.534, -0.205, 17.774], [10.033, 4.88, 23.414], [1.976, 4.885, 23.453], [7.544, 3.137, 21.645], [2.489, 1.668, 18.313], [0.828, 10.13, 23.034], [10.43, 8.073, 14.799], [10.07, 3.129, 21.457], [1.977, 8.379, 23.453], [10.302, 0.105, 15.508], [4.777, 4.891, 23.395], [9.897, 10.022, 19.282], [3.408, 8.384, 21.919], [10.122, 2.894, 19.343], [2.479, 4.886, 17.388], [6.049, 8.462, 19.168], [4.779, 1.391, 23.397], [8.85, 8.372, 19.859], [10.07, 6.631, 21.457], [4.819, 6.636, 21.437], [1.396, 3.476, 18.608], [5.823, -0.102, 17.278], [8.661, 4.887, 21.941], [1.327, 6.344, 18.279], [8.66, 1.387, 21.941], [0.828, 6.632, 23.036], [7.546, 6.639, 21.646], [6.069, 10.139, 23.029], [4.778, 8.389, 23.393], [2.202, 8.331, 18.167], [0.829, 3.131, 23.036], [2.29, 10.131, 21.635], [4.818, 3.134, 21.44], [3.708, 6.825, 17.565], [8.845, 6.75, 17.826], [3.734, 4.979, 19.676], [6.07, 3.138, 23.028], [5.273, 7.671, 15.522], [6.355, 4.988, 19.562], [7.218, 4.889, 23.458], [3.712, 1.453, 19.867], [2.292, 3.134, 21.638], [10.033, 8.388, 23.413], [0.219, 2.152, 16.036], [7.186, 1.469, 15.549], [1.979, 1.381, 23.453], [8.848, 1.37, 19.843], [6.07, 6.639, 23.026], [6.095, 6.404, 17.59], [3.585, 8.264, 19.772], [5.008, 6.684, 19.399], [7.699, 5.09, 17.887], [2.026, 1.367, 16.381], [3.409, 1.384, 21.921], [7.22, 1.39, 23.463], [7.542, 10.141, 21.647], [5.166, 3.306, 19.3], [7.217, 8.39, 23.459], [3.408, 4.886, 21.921], [4.974, 10.164, 19.218], [2.289, 6.634, 21.634], [8.66, 8.39, 21.94], [7.518, 8.756, 14.442], [0.747, 1.068, 19.082], [3.271, 10.162, 18.033], [4.817, 10.137, 21.44], [10.037, 1.381, 23.41], [10.068, 10.128, 21.454], [10.141, 6.835, 19.33], [7.316, 1.357, 17.574], [8.49, 0.262, 14.11], [2.069, 8.921, 15.94], [5.578, 8.014, 13.273], [3.714, 9.136, 13.803], [6.408, 3.596, 15.175], [6.602, 3.34, 17.56], [0.912, 8.51, 19.694], [7.296, 8.471, 16.983], [3.802, 3.171, 17.794], [4.573, 2.581, 14.684], [4.577, 4.971, 15.966], [3.926, 0.198, 15.359], [2.139, 7.67, 13.843], [5.015, 9.083, 11.542], [6.122, 1.435, 19.284], [1.021, 4.019, 16.182], [0.184, 8.929, 17.493], [2.691, -0.024, 11.283], [2.13, 5.932, 15.459], [8.676, 6.604, 13.944]]}, "run_times": ["melt and quench of 2 cells with the learned potential PET-MAD, 64 runs (164 atoms): 2,555 to 6,030 s each on 4 vCPUs (AMD EPYC, Intel Xeon).", "r²SCAN relaxation, 128 runs (164 atoms): 91 to 1,056 s each on 16 vCPUs (AMD EPYC, Intel Xeon).", "HSE06 single point, 4 runs (164 atoms): 394 to 1,043 s each on 16 vCPUs (AMD EPYC, Intel Xeon)."]}